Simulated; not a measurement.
{"series": "Guests making the same hops into vacancies of amorphous W₃₆Si₁₄N₅₀, in which only the guest changes", "guest": "Hf", "host": "amorphous W₃₆Si₁₄N₅₀", "what": "One Hf atom on a site of W, hopping into a vacancy of that site's element beside it. A real glass needn't diffuse by vacancies, which can close up, above all when it's warm.", "method": "Plane-wave PAW DFT in our DFT code, in neutral cells at the host's own lattice, with a Gaussian smearing of 0.1 eV and no vibrational terms. r²SCAN relaxed the atoms to about 0.025 eV/Å, and ran climbing-image elastic bands to 0.06, at the one k-point (¼, ¼, ¼) and without the program's default test that a top has only one unstable direction. Its energies are single points with a search for lower electronic states, on a shifted 2×2×2 mesh, with a smooth cutoff centred on 510 eV, and are extrapolated to no smearing. PBEsol and RPBE have the same structures, scaled to the host's volume in that functional, with no relaxation or search of their own, so a very low barrier can come out negative. They start from r²SCAN's state, or for a foreign guest from V to Ni afresh, with a moment on it.", "search": "The learned potential PET-MAD-S 1.6 tried 24 random vacancies, each with up to three of its nearest like atoms. 24 stayed open at both ends of a hop with a barrier, and each took its easiest such hop. r²SCAN ran 12 of them for the host's own atom, and these are among those that it confirmed. So they aren't a fair sample of all its sites, and probably favour that atom over a guest. A guest starts from that atom's band. The potential also relaxed three bowed paths for it, and r²SCAN ran the lowest that went another way, if that was about as low. Other neighbours' hops, and the vacancy's way back round the guest, weren't tried.", "definitions": "The substitution energy is that of exchanging a host atom for the guest, with both elements as reservoirs. It and the binding count from any lower state to which the host relaxed once its atom was put back (host_settled_by_eV). A vacancy's formation energy is against its own element too. The binding is positive where the guest makes the vacancy cheaper to form. The barrier is the path's top over its start. The activation over the host's own atom is the guest's barrier, less that atom's on the same hop and less the binding. An element's reference is its crystal, relaxed in each functional: hexagonal close-packed Hf; body-centred cubic W. A rate is (kT/h) exp(−barrier/kT), with that prefactor assumed, for a guest that is already at the start. It ignores the hop back, and so is no rate of diffusion. Neighbours lie within 0.45 Å of the sum of the two covalent radii. Charges and volumes are Bader's, and are null where the program warned of unstable basins at or beside the guest, and for Be, whose charges proved erratic. Moments are Hirshfeld's, and in a host that is otherwise no magnet a small one on the cell alone may be an artefact. atoms_near lists those within 3.6 Å of the guest, by their x, y and z from it in Å. band is at the one k-point, and gives each image's distance of the guest from its start in Å, and its energy in eV. Of the other bands, an unfinished one was usually stopped as too high, so its top is no saddle, and one to no well ends under 0.05 eV below its top. band's_warnings are the program's own codes. estimated_change_at_a_relaxed_volume_eV comes from the pressures and the bulk modulus, and isn't included in any value.", "lab_check": "This sort of host hasn't been checked. In metallic glasses, changes between guests in the main method's mean activation over the host's own atom missed those in measured activation energies of diffusion by 105% of their size.", "known_errors": "Sites differ, and one guest's barriers in one host scatter by a median 60% of their mean. A missed path leaves a barrier too high. Twice as many bowed paths from another seed moved 48 barriers by a mean of 0.000 eV (0.0% of their mean size). Going from the one k-point to the mesh moved 1309 barriers of voids and vacancies by a mean of 0.05 eV (5% of their mean size), and a 3×3×3 mesh then moved 16 voids' barriers by a mean of 0.02 eV (1% of their mean size). VASP's r²SCAN, on the same structures, differed from 23 barriers by a mean of 0.005 eV (0.5% of their mean size). The test of a top's order left 13 voids' barriers unchanged, 12 of them in metallic glasses. Three more, in trial cells of nitrides, gave no comparison, as the repeat found a lower start. No larger cell was tried.", "the_host": {"cells": "3 periodic cells with no surface, chosen from four or five for a low energy and no strong Bragg peak, though so small a cell can be partly ordered or demixed. Learned potentials quenched them from the melt (NEP89, under 1 GPa, at about 100 K/ps; PET-MAD-S 1.6 at about 200 K/ps), with springs to keep hot anions from pairing. The learned PET-MAD-S 1.6 annealed each briefly and kept whichever of 410 or more local disturbances, swaps of unlike atoms among them, lowered it, and r²SCAN relaxed it to about zero stress. Such a glass can still settle further, and a deposited film can be more porous, less pure or crystalline.", "atoms_in_a_cell": {"N": 56, "Si": 16, "W": 40}, "in_r²SCAN_without_spin": {"density_g_cm3": 10.64, "one_cell's_rough_bulk_modulus_GPa": 210, "states_at_the_Fermi_level_per_eV_and_atom": 0.23}}, "over_the_hops": {"on_W_sites": {"substitution_energy_eV": {"count": 4, "mean": {"r²SCAN": -2.32, "PBEsol": -2.05, "RPBE": -2.07}, "r²SCAN's_range": [-2.87, -1.85], "r²SCAN's_standard_error": 0.23, "methods'_agreement_beyond_0.05_eV": {"on_each_member's_sign": {"agree": 4, "disagree": 0}, "on_each_pair's_order": {"agree": 6, "disagree": 0}}}, "barrier_eV": {"count": 3, "mean": {"r²SCAN": 1.36, "PBEsol": 1.34, "RPBE": 1.29}, "r²SCAN's_range": [0.66, 1.86], "r²SCAN's_standard_error": 0.36, "methods'_agreement_beyond_0.05_eV": {"on_each_member's_sign": {"agree": 3, "disagree": 0}, "on_each_pair's_order": {"agree": 2, "disagree": 0, "too_close_to_tell": 1}}}, "activation_over_the_host's_own_atom_eV": {"count": 2, "mean": {"r²SCAN": -0.93, "PBEsol": -0.85, "RPBE": -0.81}, "r²SCAN's_range": [-1.64, -0.21], "r²SCAN's_standard_error": 0.71, "methods'_agreement_beyond_0.05_eV": {"on_each_member's_sign": {"agree": 2, "disagree": 0}, "on_each_pair's_order": {"agree": 1, "disagree": 0}}}}}, "hops": [{"hop": 1, "cell": 1, "between_sites_of": "W", "no_barrier": "From both sites the guest relaxed to within 1 Å of one place, so it makes no hop between them.", "no_binding": "The guest's places with and without the vacancy are 2.9 Å apart, so the difference between two sites would count as binding.", "doubts": ["At the start, the guest lies over 1 Å from its place in the hop of the host's own atom."], "substitution_energy_eV": {"PBEsol": -2.26, "RPBE": -2.17}, "in_r²SCAN": {"with_no_vacancy": {"distance_from_the_site_Å": 0.7, "neighbours": {"N": {"count": 3, "shortest_Å": 2.11, "mean_Å": 2.29}, "Si": {"count": 4, "shortest_Å": 2.67, "mean_Å": 3.03}, "W": {"count": 7, "shortest_Å": 2.86, "mean_Å": 3.21}}, "charge_e": 1.86, "volume_Å³": 13.5, "moment_μB": 0.0}, "at_the_start": {"neighbours": {"N": {"count": 4, "shortest_Å": 2.15, "mean_Å": 2.21}, "Si": {"count": 4, "shortest_Å": 2.66, "mean_Å": 3.09}, "W": {"count": 5, "shortest_Å": 3.1, "mean_Å": 3.24}}, "charge_e": 2.1, "volume_Å³": 13.3, "moment_μB": 0.0, "atoms_near": "N 1.38 1.18 1.14; N -1.38 1.02 1.32; N -1.59 0.44 -1.47; N 1.74 0.35 -1.48; Si 1.16 0.04 2.39; N -2.86 -1.05 0.15; W -1.44 -0.50 2.70; W -0.84 -1.48 -2.66; W -3.01 0.95 0.17; Si 3.12 -0.39 -0.61; W -1.73 -2.59 0.76; Si 1.29 -2.36 -1.79; Si -1.06 1.45 -2.76; Si 1.87 1.94 -2.08; N 0.22 2.51 -2.34; Si 2.64 2.28 0.69; W -1.40 3.05 1.20"}}}, {"hop": 2, "cell": 1, "between_sites_of": "W", "barrier_eV": {"r²SCAN": 1.86, "PBEsol": 1.67, "RPBE": 1.56}, "end_over_start_eV": {"r²SCAN": 0.51, "PBEsol": 0.2, "RPBE": 0.41}, "substitution_energy_eV": {"r²SCAN": -2.87, "PBEsol": -2.47, "RPBE": -2.59}, "activation_over_the_host's_own_atom_eV": {"r²SCAN": -0.21, "PBEsol": -0.25, "RPBE": -0.17}, "log10_of_the_hop's_rate_per_s": {"100 °C": {"r²SCAN": -12.2, "PBEsol": -9.7, "RPBE": -8.2, "spread": 4.0}, "400 °C": {"r²SCAN": -0.8, "PBEsol": 0.6, "RPBE": 1.4, "spread": 2.2}}, "in_r²SCAN": {"with_no_vacancy": {"distance_from_the_site_Å": 0.2, "neighbours": {"N": {"count": 5, "shortest_Å": 2.11, "mean_Å": 2.27}, "Si": {"count": 1, "shortest_Å": 2.87, "mean_Å": 2.87}, "W": {"count": 9, "shortest_Å": 2.89, "mean_Å": 3.32}}, "charge_e": 2.13, "volume_Å³": 11.9, "moment_μB": 0.0, "cell's_moment_μB": 0.6}, "at_the_start": {"neighbours": {"N": {"count": 5, "shortest_Å": 2.05, "mean_Å": 2.15}, "Si": {"count": 1, "shortest_Å": 3.08, "mean_Å": 3.08}, "W": {"count": 8, "shortest_Å": 2.89, "mean_Å": 3.32}}, "charge_e": 2.3, "volume_Å³": 11.3, "moment_μB": 0.0, "cell's_moment_μB": 0.1}, "at_the_top": {"neighbours": {"N": {"count": 5, "shortest_Å": 2.01, "mean_Å": 2.31}, "W": {"count": 9, "shortest_Å": 2.85, "mean_Å": 3.3}}, "charge_e": 2.18, "volume_Å³": 12.1, "moment_μB": 0.0, "atoms_near": "N -1.19 1.25 -1.05; N 1.03 -1.56 -0.80; N -0.32 1.00 1.83; N 2.17 1.54 0.06; N -1.97 -1.65 -0.88; W 1.90 0.36 2.10; W -2.24 1.80 0.61; W 1.51 -2.32 1.06; W -2.16 -0.33 -2.25; W 0.74 -1.53 -2.67; N -0.96 -2.62 1.50; N -0.43 -0.06 -3.32; N 3.12 -1.19 1.09; W -2.04 0.29 2.89"}, "moving_most_across_the_top": "the guest", "at_the_end": {"neighbours": {"N": {"count": 5, "shortest_Å": 2.12, "mean_Å": 2.17}, "W": {"count": 9, "shortest_Å": 2.84, "mean_Å": 3.12}}, "charge_e": 2.12, "volume_Å³": 11.4, "moment_μB": 0.0, "cell's_moment_μB": 0.2}, "jump_Å": 2.21, "neighbours_left_behind": 6, "other_atoms_that_moved_over_1_Å": [], "band": [[0.0, 0.0], [0.0, 0.13], [0.2, 0.58], [0.5, 1.09], [1.0, 1.7], [1.5, 1.0], [2.0, 0.37], [2.1, 0.29], [2.1, 0.23], [2.1, 0.21], [2.2, 0.35]], "band's_warnings": ["neb_end_point"], "moved_with_spin": false, "rise_in_the_cell's_pressure_from_start_to_top_GPa": 0.24, "estimated_change_at_a_relaxed_volume_eV": {"barrier": -0.01}}}, {"hop": 3, "cell": 2, "between_sites_of": "W", "no_binding": "Beside the vacancy the guest led to an arrangement that is lower for the host's own atom too, and that gain would count as binding.", "barrier_eV": {"r²SCAN": 1.57, "PBEsol": 1.6, "RPBE": 1.61}, "end_over_start_eV": {"r²SCAN": -1.07, "PBEsol": -0.78, "RPBE": -0.69}, "substitution_energy_eV": {"r²SCAN": -1.85, "PBEsol": -1.66, "RPBE": -1.68}, "log10_of_the_hop's_rate_per_s": {"100 °C": {"r²SCAN": -8.3, "PBEsol": -8.7, "RPBE": -8.9, "spread": 0.6}, "400 °C": {"r²SCAN": 1.4, "PBEsol": 1.2, "RPBE": 1.1, "spread": 0.3}}, "in_r²SCAN": {"with_no_vacancy": {"distance_from_the_site_Å": 0.1, "neighbours": {"N": {"count": 4, "shortest_Å": 2.13, "mean_Å": 2.24}, "Si": {"count": 3, "shortest_Å": 2.64, "mean_Å": 2.85}, "W": {"count": 8, "shortest_Å": 2.85, "mean_Å": 3.16}}, "charge_e": null, "moment_μB": 0.0, "cell's_moment_μB": 0.4}, "at_the_start": {"neighbours": {"N": {"count": 4, "shortest_Å": 2.05, "mean_Å": 2.26}, "Si": {"count": 3, "shortest_Å": 2.61, "mean_Å": 2.87}, "W": {"count": 7, "shortest_Å": 2.92, "mean_Å": 3.24}}, "charge_e": null, "moment_μB": 0.0, "atoms_near": "N 1.02 -1.42 1.07; N -0.06 0.71 -2.08; N -0.35 -1.71 -1.35; N 1.14 1.24 1.99; Si -1.59 1.95 0.70; Si 0.52 -0.86 -2.55; W -2.68 -0.48 1.06; W 0.02 2.60 -1.43; W 2.45 -1.71 -0.36; W 1.68 2.55 0.67; W 2.60 -0.19 1.85; Si -2.01 -2.00 -1.57; N 2.28 -0.98 -2.35; N -2.54 -2.28 0.11; N 2.05 2.35 -1.40"}, "at_the_top": {"neighbours": {"N": {"count": 4, "shortest_Å": 2.01, "mean_Å": 2.43}, "Si": {"count": 1, "shortest_Å": 2.53, "mean_Å": 2.53}, "W": {"count": 8, "shortest_Å": 2.81, "mean_Å": 3.26}}, "charge_e": 1.88, "volume_Å³": 14.1, "moment_μB": 0.0, "atoms_near": "N 1.18 -1.63 0.01; N 1.40 1.15 0.95; Si -1.69 1.74 -0.71; N -0.69 1.16 2.39; W -2.71 -0.73 -0.16; N -0.24 -1.69 -2.35; W 2.81 -0.38 0.81; W 1.81 2.45 -0.48; W 0.38 2.67 1.84; W 2.39 -1.89 -1.55; W 0.07 2.35 -2.49; W -2.50 1.52 1.82; N -1.18 -1.29 3.03; N 0.04 0.71 -3.47"}, "moving_most_across_the_top": "the guest", "at_the_end": {"neighbours": {"N": {"count": 4, "shortest_Å": 2.08, "mean_Å": 2.13}, "Si": {"count": 1, "shortest_Å": 2.91, "mean_Å": 2.91}, "W": {"count": 8, "shortest_Å": 2.84, "mean_Å": 3.18}}, "charge_e": 2.08, "volume_Å³": 12.5, "moment_μB": 0.0}, "jump_Å": 2.51, "neighbours_left_behind": 8, "other_atoms_that_moved_over_1_Å": [], "band": [[0.0, 0.0], [0.2, 0.25], [0.7, 1.01], [1.2, 1.59], [1.6, 1.03], [2.0, 0.0], [2.3, -0.73], [2.5, -0.92]], "moved_with_spin": false, "rise_in_the_cell's_pressure_from_start_to_top_GPa": 0.1, "estimated_change_at_a_relaxed_volume_eV": {"barrier": 0.0}}}, {"hop": 4, "cell": 3, "between_sites_of": "W", "barrier_eV": {"r²SCAN": 0.66, "PBEsol": 0.74, "RPBE": 0.68}, "end_over_start_eV": {"r²SCAN": -0.46, "PBEsol": -0.32, "RPBE": -0.3}, "substitution_energy_eV": {"r²SCAN": -2.07, "PBEsol": -1.83, "RPBE": -1.84}, "activation_over_the_host's_own_atom_eV": {"r²SCAN": -1.64, "PBEsol": -1.46, "RPBE": -1.45}, "log10_of_the_hop's_rate_per_s": {"100 °C": {"r²SCAN": 3.9, "PBEsol": 2.9, "RPBE": 3.7, "spread": 1.0}, "400 °C": {"r²SCAN": 8.2, "PBEsol": 7.6, "RPBE": 8.0, "spread": 0.6}}, "in_r²SCAN": {"with_no_vacancy": {"distance_from_the_site_Å": 0.2, "neighbours": {"N": {"count": 4, "shortest_Å": 2.04, "mean_Å": 2.14}, "Si": {"count": 3, "shortest_Å": 2.84, "mean_Å": 3.0}, "W": {"count": 5, "shortest_Å": 2.81, "mean_Å": 2.94}}, "charge_e": 2.05, "volume_Å³": 11.6, "moment_μB": 0.0}, "at_the_start": {"neighbours": {"N": {"count": 4, "shortest_Å": 1.99, "mean_Å": 2.09}, "Si": {"count": 4, "shortest_Å": 2.9, "mean_Å": 3.11}, "W": {"count": 4, "shortest_Å": 2.94, "mean_Å": 3.04}}, "charge_e": 2.21, "volume_Å³": 11.6, "moment_μB": 0.0, "cell's_moment_μB": 0.6, "atoms_near": "N 1.79 -0.87 -0.12; N 0.35 1.91 0.62; N -0.08 0.28 -2.12; N -0.07 -1.37 1.70; Si -1.07 -2.68 0.26; W -1.67 -0.20 2.41; W -2.06 0.86 -1.99; Si -1.10 2.76 0.42; W 1.37 -2.63 0.61; W -2.97 -1.15 -0.44; Si 0.85 -0.83 -3.03; Si 1.89 2.60 0.61; N -2.27 1.94 1.48; Si 3.13 -0.84 -1.15; N 3.06 1.52 0.93"}, "at_the_top": {"neighbours": {"N": {"count": 5, "shortest_Å": 2.02, "mean_Å": 2.22}, "Si": {"count": 2, "shortest_Å": 2.75, "mean_Å": 3.02}, "W": {"count": 2, "shortest_Å": 2.97, "mean_Å": 3.01}}, "charge_e": 2.33, "volume_Å³": 12.4, "moment_μB": 0.0, "atoms_near": "N 1.12 -1.45 -0.85; N -0.57 1.94 -0.20; N -0.90 -1.57 1.05; N 1.88 1.14 0.11; Si 0.98 2.56 -0.16; N -0.89 0.06 -2.63; W 0.26 -2.96 -0.03; W -2.52 -0.38 1.67; N 1.05 -0.39 2.86; Si 2.37 -1.12 -1.97; Si -2.08 2.62 -0.28; Si -2.01 -2.78 -0.79; Si 3.50 0.58 -0.14"}, "moving_most_across_the_top": "the guest", "at_the_end": {"neighbours": {"N": {"count": 5, "shortest_Å": 2.02, "mean_Å": 2.11}, "Si": {"count": 1, "shortest_Å": 2.73, "mean_Å": 2.73}, "W": {"count": 5, "shortest_Å": 3.05, "mean_Å": 3.32}}, "charge_e": 2.34, "volume_Å³": 11.3, "moment_μB": 0.0, "cell's_moment_μB": 0.4}, "jump_Å": 2.02, "neighbours_left_behind": 6, "other_atoms_that_moved_over_1_Å": [], "band": [[0.0, 0.0], [0.2, 0.17], [0.6, 0.3], [1.2], [1.7, -0.05], [2.0, -0.47], [2.0, -0.48]], "moved_with_spin": false, "rise_in_the_cell's_pressure_from_start_to_top_GPa": 0.35, "estimated_change_at_a_relaxed_volume_eV": {"barrier": 0.0}}}], "run_times": ["r²SCAN relaxations and elastic bands in our DFT code, for a hop into a vacancy, 4 runs (111 atoms): 37 to 59 s each on one H200.", "searches for lower electronic states, and single points in r²SCAN, PBEsol and RPBE, in our DFT code, 6 runs (111 to 112 atoms): 36 to 115 s each on one H200.", "a search for paths on the learned potential PET-MAD-S 1.6, 4 runs (111 atoms): 125 to 638 s each on 4 vCPUs (AMD EPYC, Intel Xeon).", "r²SCAN relaxations and elastic bands in our DFT code, for a hop into a vacancy, 4 runs (111 atoms): 20 to 41 s each on one H100.", "searches for lower electronic states, and single points in r²SCAN, PBEsol and RPBE, in our DFT code, 9 runs (111 to 112 atoms): 31 to 117 s each on one H100.", "r²SCAN relaxations in our DFT code, of a guest on the host's site, 4 runs (112 atoms): 161 to 254 s each on 8 vCPUs (AMD EPYC 9755, Intel Xeon).", "r²SCAN relaxation of an element's crystal in our DFT code, 2 runs (1 to 2 atoms): 9 to 15 s each on 8 vCPUs (AMD EPYC).", "PBEsol relaxation of an element's crystal in our DFT code, 2 runs (1 to 2 atoms): 7 to 10 s each on 8 vCPUs (AMD EPYC).", "RPBE relaxation of an element's crystal in our DFT code, 2 runs (1 to 2 atoms): 8 to 11 s each on 8 vCPUs (AMD EPYC)."]}